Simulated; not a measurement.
{"formula": "CdSe", "space_group": "F-43m", "property": "point defect", "of": {"defect": "interstitial Se"}, "method": {"name": "HSE06 supercell at one k-point, with the atoms held where r²SCAN+rVV10 left them after a search in PBEsol, and corrected for its size", "program": "VASP 6.6.1, with our DFT code for the band gap and the permittivities, and pydefect 0.10.1 for the correction", "known_error": "This sort of defect wasn't checked systematically, but donors' levels deeper than 0.1 eV were 0.3 eV from measured ones on average, and anion vacancies' 0.5 eV."}, "notes": ["Charges from +2 to −2 were calculated, in a supercell of 54 atoms whose images lie 12.9 Å apart. There, at one mean-value k-point, away from Γ, VASP relaxed 19 defect structures with PBEsol, and then, with r²SCAN+rVV10, the best at each charge that the defect held. A relaxation stops, often at its first step in the second functional, once it is predicted to gain under 4 meV more in the first or 8 meV in the second, and that gain is counted. One that runs out of steps may have up to 50 meV left. The size correction (after Kumagai and Oba) uses a static permittivity of 9.9.", "Each charge's spin was chosen in PBEsol, at a k-point that splits degenerate levels, so a higher one may be the true one. Only the nearest neighbours are listed, so longer bonds may be left out."], "caution": "Some of these results are doubtful; see the notes after them.", "structure": {"cell": {"a": 6.101}, "sites": [["Cd", "4a", 0, 0, 0], ["Se", "4c", 0.25, 0.25, 0.25]], "relaxed_in": "r²SCAN+rVV10", "starting_structure": "a calculated one from the Materials Project"}, "values": {"host_band_gap_eV": 1.52, "stable_charges": [2, 1, 0], "transition_levels": [{"charges": "+2/+1", "above_valence_band_eV": 0.08, "below_conduction_band_eV": 1.44}, {"charges": "+1/0", "above_valence_band_eV": 0.46, "below_conduction_band_eV": 1.06}]}, "ground_state": {"method": "r²SCAN+rVV10", "program": "our DFT code", "energy_above_hull_meV_per_atom": 0, "magnetic_order": "none"}, "notes_on_the_results": {"notes": ["VASP then ran HSE06 on three of the defect's structures and on the perfect cell, with the atoms held. Those are the states that were stable in r²SCAN or might become so, and the hybrid hasn't tested any other charge. The valence-band top is the perfect cell's highest level, moved by r²SCAN's step from its k-point to the true top, and the gap of 1.5 eV is HSE06's by our DFT code.", "As the Fermi level rises through the gap, the defect's charge goes from +2 to +1, then 0. (+2/+1) lies 0.08 eV above the valence-band top and 1.44 eV below the conduction-band bottom. (+1/0) lies 0.46 eV above the valence-band top and 1.06 eV below the conduction-band bottom. No negative state was found to be stable in the gap.", "Counting from the valence-band top, the study from r²SCAN+rVV10's energies, in the same gap, has (+1/0) at 0.41 eV.", "At a charge of 0, it has 1 Se at 2.49 Å and 3 Cd at 2.56 to 2.87 Å, and one Se atom has moved 1.2 Å away from it. At a charge of +1, with one unpaired electron and 77% of the atoms' spin on two Se, it has 1 Se at 2.38 Å and 1 Cd at 2.63 Å, and one Se atom has moved 1.2 Å away from it. At a charge of +2, it has 3 Se at 2.50 to 2.62 Å and 3 Cd at 2.94 to 2.96 Å.", "That near the valence-band top, and at so high a charge, (+2/+1) may not lie in the gap at all, given the error of the correction for the cell's size.", "The remaining notes are on the crystal's structure and ground state.", "At its size, the gap in r²SCAN+rVV10 is typically 20 to 40% too narrow, by our tests, and can be under half the real one."]}, "run_times": {"this_property": ["Our DFT code, r²SCAN single point, 2 runs (2 atoms): 3 s (6×6×6 k-mesh) and 4 s (9×9×9 k-mesh) on 4 vCPUs (Intel Xeon).", "Our DFT code, r²SCAN single point with band energies, 3 runs (2 atoms): from 3 s (6×6×6 k-mesh, bands at 2 k-points) to 4 s (7×7×7 k-mesh, bands at 4 k-points) on 4 vCPUs, summing to 11 s.", "Our DFT code, HSE06 single point with band energies (2 atoms, 7×7×7 k-mesh, bands at 1 k-point): 12 s on 16 vCPUs (AMD EPYC).", "Our DFT code, r²SCAN DFPT Γ-point phonons, permittivity and Born charges with their ground state (2 atoms, 7×7×7 k-mesh, 10×10×10 k-mesh for the density and further k-points of its own for the field's response): 19 s on 4 vCPUs (AMD EPYC).", "pydefect, finite-size charge corrections, 19 runs: 1 to 3 s each on 4 vCPUs, summing to 45 s.", "Its runs, timed or not, include those on the perfect crystal, and the semilocal search for the defect's structures."]}}